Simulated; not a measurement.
{"formula": "Y2V3Ge4", "space_group": "P2_1/c", "property": "Bader charges", "method": {"name": "r²SCAN, with Bader's analysis of the density", "program": "our DFT code", "known_error": "In our tests on over 100 crystals, our DFT code's and VASP's mean charges of an element differed by 0.01 e in the median, and by about 0.3 e at most, in perchlorates, where our DFT code's match a calculation with all the electrons."}, "notes": ["Sites are numbered by element in the order of the structure's list, and are given only where an element's atoms differ by 0.05 e or more.", "A Bader charge is not an oxidation state: in a salt it's usually smaller, and in an alloy it also counts how the atoms share the space.", "Our own script averages the atoms' charges, and gives any maximum of the density on a bond between two like atoms of a non-metal or metalloid to those atoms.", "Electrons between the atoms, as in an electride, count as an atom's unless the density has a maximum there.", "The remaining notes are on the crystal's structure and ground state.", "r²SCAN can give a metal moments that are too large, or that the real one lacks, and can choose the wrong order.", "r²SCAN's large moments on V made several metals' volumes over 5% too large in our tests."], "values": {"mean_charges_e": {"Y": 1.57, "V": 0.85, "Ge": -1.42}, "charges_of_unlike_sites_e": {"Ge1": -1.37, "Ge2": -1.46}, "mean_basin_volumes_Å3": {"Y": 15.0, "V": 12.6, "Ge": 22.9}}, "structure": {"cell": {"a": 7.004, "b": 7.026, "c": 6.864, "beta": 109.58}, "sites": [["Y", "4e", 0.3113, 0.1724, 0.4421], ["V", "2a", 0, 0, 0], ["V", "4e", 0.2434, 0.6655, 0.25], ["Ge", "4e", 0.0042, 0.6348, 0.8676], ["Ge", "4e", 0.4103, 0.547, 0.638]], "relaxed_in": "r²SCAN", "starting_structure": "a calculated one from the Alexandria database"}, "ground_state": {"method": "r²SCAN", "program": "our DFT code", "energy_above_hull_meV_per_atom": 0, "magnetic_order": "antiferromagnetic"}, "run_times": {"this_property": ["Our DFT code, r²SCAN single point with Bader charges (36 atoms, 144 k-points, spin-polarised): 3.0 min on 16 vCPUs (AMD EPYC)."]}}